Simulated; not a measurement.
{"film": "amorphous InGaZnO₄", "defect": "one added H", "method": "Plane-wave PAW DFT in VASP 6.6.1, with the potentials In_d, Ga_d_GW, Zn, O and H, at 450 eV, in a periodic amorphous cell of about 72 metal atoms, made self-consistent at the one k-point (¼, ¼, ¼). Each run begins with a rough one in PBEsol, which in a charged cell gives a BRMIX warning, as it starts from neutral atoms. Every run is a single point at a structure that r²SCAN relaxed in our DFT code, in a cell that a learned potential had quenched. A defect's structure is a minimum from a search about one site. It needn't be the lowest there, nor its charge the stable one. The cell has one defect for about 100 O, and a uniform background cancels any charge. Its O are matched to the perfect film's by the least movement, which also names any vacant site, and a distance from the defect is from the nearest of that site and its H. r²SCAN and LAK are meta-GGAs, and HSE06 is a screened hybrid. A quadrupole coupling, as NMR sees it, is C_Q = eQV_zz/h, where V_zz is the largest principal value in size of the electric field gradient at the nucleus, with the atoms at rest and no spin. η is that tensor's asymmetry, from 0 to 1, and near 1 the sign of C_Q means little. Q is 2.85783 for ²H, −25.58 for ¹⁷O, 772 for ¹¹⁵In, 107 for ⁷¹Ga and 122 for ⁶⁷Zn, in mb (Pyykkö, Mol. Phys. 116, 1328, 2018), the last good to 8%. The cores are frozen, so their polarisation is left out. The atoms described are any H, any hydroxyl's O, the nearest metal to any H on metal and, where electrons are trapped, the nearby metal or pair of metals whose spheres gain most s electrons in r²SCAN. Beside an H, those must also match the metals that hold the electrons in our DFT code. If that leaves no O or no metal, the most changed one is added, which is that within 4 Å whose 1s level the defect moves most, up or down. In, Ga and Zn count as bonded to O within 2.65, 2.35 and 2.5 Å, and to H within 2.45, 2.2 and 2.25, and H to O within 1.3.", "film's_making": "The film is modelled by 8 cubic, periodic and stoichiometric cells of 168 atoms, with no surface and no hydrogen of their own. A learned potential cooled each from a melt, at 10 K/ps from 1,900 to 700 K, at no pressure. r²SCAN relaxed the cells to zero pressure, though a cube keeps a shear stress of about 1 GPa, and aged them: it put a vacancy (neutral, and +2) or a proton at each O, or a hydride beside each metal atom, relaxed, undid that and relaxed again, and kept any form that was over 0.04 eV lower with no O–O or metal–metal bond. A wider search can still find lower ones. A sputtered or ALD film isn't made so, and its structure may differ.", "known_errors": "Against PySCF's r²SCAN with all electrons in 11 small molecules, the gradients at In, Ga and Zn were on average 10 to 12% too small with the usual potentials, and 2 to 4% with semicore ones, which free the next s and p shells. With either they were about 4% too small at O, and 3% too large at H. In four cells of amorphous InGaZnO₄, semicore potentials raised In's by 10%, Ga's by 9% and Zn's by 4%. No value here is corrected for that. In five defects' cells with the usual potentials, a cutoff of 600 eV or four k-points moved an element's in r²SCAN by under 1% on average. No larger cell was tried, and no second code has repeated a film.", "lab_check": "Against seven measured couplings of Zn, Ga and O in crystalline oxides and hydroxides, r²SCAN's median miss was 20%, which misses our bar of 15%, LAK's 20% and HSE06's 18%. r²SCAN's were 20 to 26% too small at three Ga, 43% at the one Zn, and up to 17% too large at three O. With semicore potentials, which we tried afterwards, its median miss was 18%. We found none at In or H, or in a film.", "series": "Quadrupole couplings: added H atoms in amorphous InGaZnO₄", "cell": {"name": "cell 8, site 121", "atoms_with_no_defect": "In24 Ga24 Zn24 O96", "side_Å": 12.92, "film's_density_g/cm³": 5.84}, "charge": "−1", "hydrogen_is": "a hydroxyl", "atoms_within_4_Å_of_the_defect_or_described_below,_by_their_numbers_in_this_cell,_xyz_in_Å": "H 168: 0.00 0.00 0.00; O 83: -0.35 -0.27 0.87; O 76: 1.32 0.35 -1.36; O 119: -0.16 2.44 0.23; O 99: -1.53 0.70 -1.89; In 16: 0.10 1.45 2.10; Zn 70: -1.67 -1.77 0.88; Ga 24: -1.82 1.97 -0.59; Ga 44: 2.48 -0.99 -0.86; In 13: 0.17 -0.34 -3.00; O 124: -2.96 1.14 0.65; O 140: 1.88 -2.68 -0.13; O 118: 3.27 -0.66 0.85; O 115: 2.24 1.48 2.23; O 94: 1.02 -1.87 2.82; Ga 27: 0.97 -3.12 1.43; O 75: -2.69 -2.29 -0.71; O 121: -0.71 -3.44 0.89; O 97: -1.22 -1.82 -3.06; In 1: -2.97 -0.78 -2.17; O 73: -2.26 -1.22 2.76; In 22: 2.10 2.17 -2.27; O 139: 1.94 -1.92 -2.65; Ga 33: -3.00 0.42 2.37; Zn 56: -0.18 1.53 4.70", "about_this_form": ["Its H is bonded as at charge +1, and metals nearby trap the two further electrons. Except in Ga-rich films with no In, such forms nearly always lie over their site's form at +1 in HSE06, even with the Fermi level at the conduction edge.", "The film doesn't go back once this defect is undone, so its changes include a lasting rearrangement."], "nuclei": [{"nucleus": "²H of atom 168", "is": "a hydroxyl's H", "neighbours_(and_how_many_O_each_metal_has)": "nearest O at 0.976 and 1.93 Å; its O has Zn at 2.00 Å (4 O), In at 2.17 Å (3 O)", "C_Q_MHz": {"r²SCAN": 0.26, "LAK": 0.259, "HSE06": 0.261}, "η": {"r²SCAN": 0.08, "LAK": 0.08, "HSE06": 0.08}}, {"nucleus": "¹⁷O of atom 83", "is": "a hydroxyl's O", "neighbours_(and_how_many_O_each_metal_has)": "Zn at 2.00 Å (4 O), In at 2.17 Å (3 O); H at 0.976 Å", "from_the_defect_Å": 0.98, "in_the_perfect_film": "Ga at 1.86 Å (4 O), Zn at 1.93 Å (4 O), In at 2.11 Å (5 O)", "moved_from_there_Å": 2.65, "in_the_perfect_film_in_r²SCAN": {"C_Q_MHz": 4.37, "η": 0.73}, "C_Q_MHz": {"r²SCAN": 6.69, "LAK": 6.57, "HSE06": 6.79}, "η": {"r²SCAN": 0.7, "LAK": 0.8, "HSE06": 0.7}}, {"nucleus": "¹¹⁵In of atom 16", "is": "a metal with a share of the trapped electrons", "neighbours": "O at 2.12, 2.14 and 2.17 Å; nearest metal Zn at 2.62 Å", "from_the_defect_Å": 2.55, "in_the_perfect_film": "O at 2.11, 2.12, 2.12, 2.12 and 2.28 Å; nearest metal Ga at 2.95 Å", "moved_from_there_Å": 1.21, "s_electrons_gained_in_r²SCAN": 0.19, "in_the_perfect_film_in_r²SCAN": {"C_Q_MHz": 233, "η": 0.88}, "C_Q_MHz": {"r²SCAN": -367, "LAK": -377, "HSE06": -389}, "η": {"r²SCAN": 0.45, "LAK": 0.43, "HSE06": 0.43}}, {"nucleus": "⁶⁷Zn of atom 56", "is": "a metal with a share of the trapped electrons", "neighbours": "O at 1.91 and 1.93 Å; nearest metal In at 2.62 Å", "from_the_defect_Å": 4.95, "in_the_perfect_film": "O at 1.93, 1.94, 2.03 and 2.07 Å; nearest metal Zn at 2.99 Å", "moved_from_there_Å": 0.95, "s_electrons_gained_in_r²SCAN": 0.08, "in_the_perfect_film_in_r²SCAN": {"C_Q_MHz": 18.6, "η": 0.85}, "C_Q_MHz": {"r²SCAN": 40.6, "LAK": 41.6, "HSE06": 41.6}, "η": {"r²SCAN": 0.14, "LAK": 0.15, "HSE06": 0.16}}], "other_atoms_within_4_Å": {"columns": "the atom (and its neighbours), its distance from the defect in Å, C_Q in MHz in the perfect film in r²SCAN, the same here in r²SCAN, LAK and HSE06, and η here in r²SCAN", "rows": ["O 76 (In2Ga) 1.93 4.86 3.84 -3.67 3.98 0.99", "O 119 (InGa2) 2.45 -4.01 5.95 5.63 6.12 0.66", "O 99 (In2Ga) 2.53 5.67 5.39 5.00 5.66 0.51", "Zn 70 (4 O) 2.59 28.0 14.0 14.1 14.5 0.75", "Ga 24 (4 O) 2.75 21.8 13.0 13.0 13.2 0.68", "Ga 44 (5 O) 2.80 29.0 -22.4 -22.6 -23.4 0.90", "In 13 (6 O, was 5 O) 3.02 -294 -321 -318 -337 0.61", "O 124 (Ga3, was InGa2) 3.24 -4.28 5.19 4.87 5.40 0.85", "O 140 (Ga3) 3.28 3.20 4.24 3.98 4.42 0.46", "O 118 (In2Ga2) 3.44 2.43 2.27 2.20 2.37 0.33", "O 115 (In3Zn) 3.49 -1.91 3.09 2.81 3.32 0.28", "O 94 (InGaZn) 3.53 3.36 5.84 5.47 6.03 0.15", "Ga 27 (4 O) 3.57 -15.5 -13.4 -13.4 -14.0 0.41", "O 75 (In2Zn2) 3.61 1.29 1.62 1.56 1.67 0.60", "O 121 (GaZn2) 3.62 4.54 -3.34 -3.04 -3.49 0.93", "O 97 (In2Ga) 3.76 -5.01 -4.97 -4.65 -5.19 0.68", "In 1 (6 O) 3.76 -148 -134 -133 -142 0.90", "O 73 (GaZn3) 3.77 -2.62 -3.90 -3.78 -4.02 0.62", "In 22 (6 O, was 5 O) 3.78 438 288 283 302 0.26", "O 139 (In2Ga2) 3.81 1.76 2.15 2.02 2.23 0.74", "Ga 33 (4 O) 3.85 -16.3 17.4 17.7 18.2 0.84"]}, "run_times": ["r²SCAN ground state, with core levels and field gradients, in VASP, 2 runs (168 to 169 atoms): 492 to 803 s each on 16 vCPUs (AMD EPYC).", "LAK ground state, with core levels and field gradients, in VASP (169 atoms): 824 s on 16 vCPUs (Intel Xeon).", "HSE06 ground state, with core levels and field gradients, in VASP (169 atoms): 3,112 s on 16 vCPUs (AMD EPYC)."]}